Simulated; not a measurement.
{"formula": "ZnCrSiO5", "space_group": "P-1", "property": "Bader charges", "method": {"name": "r²SCAN+U (U = 1 eV on Cr), with Bader's analysis of the density", "program": "our DFT code", "known_error": "In our tests on over 100 crystals, our DFT code's and VASP's mean charges of an element differed by 0.01 e in the median, and by about 0.3 e at most, in perchlorates, where our DFT code's match a calculation with all the electrons."}, "notes": ["Sites are numbered by element in the order of the structure's list, and are given only where an element's atoms differ by 0.05 e or more.", "A Bader charge is not an oxidation state: in a salt it's usually smaller, and in an alloy it also counts how the atoms share the space.", "Our own script averages the atoms' charges, and gives any maximum of the density on a bond between two like atoms of a non-metal or metalloid to those atoms.", "The remaining notes are on the crystal's structure and ground state.", "r²SCAN+U can choose the wrong magnetic order, or give one to a crystal that really has none."], "caution": "The crystal's structure or ground state is in some doubt; see the notes after the results.", "structure": {"cell": {"a": 5.247, "b": 5.332, "c": 6.948, "alpha": 107.31, "beta": 107.8, "gamma": 98.52}, "sites": [["Zn", "2i", 0.2626, 0.6344, 0.2412], ["Cr", "1a", 0, 0, 0], ["Cr", "1b", 0, 0, 0.5], ["Si", "2i", 0.3206, 0.6314, 0.7471], ["O", "2i", 0.0868, 0.938, 0.256], ["O", "2i", 0.1305, 0.6715, 0.8958], ["O", "2i", 0.2278, 0.7483, 0.554], ["O", "2i", 0.32, 0.3082, 0.6546], ["O", "2i", 0.3495, 0.2483, 0.1063]], "relaxed_in": "r²SCAN+U (U = 1 eV on Cr)", "starting_structure": "a calculated one from the Alexandria database"}, "values": {"mean_charges_e": {"Zn": 1.41, "Cr": 2.15, "Si": 3.31, "O": -1.38}, "charges_of_unlike_sites_e": {"O1": -1.06, "O2": -1.48, "O3": -1.49, "O4": -1.42, "O5": -1.43}, "mean_basin_volumes_Å3": {"Zn": 9.7, "Cr": 6.7, "Si": 2.8, "O": 13.2}}, "ground_state": {"method": "r²SCAN+U", "program": "our DFT code", "energy_above_hull_meV_per_atom": 90, "magnetic_order": "ferromagnetic", "kind_of_order_is_decided_in_this_method": false}, "notes_on_the_results": {"notes": ["The remaining notes are on the crystal's structure and ground state.", "The magnetic order is undecided, since the lowest states are too close to rank with confidence.", "The gap depends on the order: in r²SCAN+U and on the same k-points, another state, with opposed spins and no net moment, has a gap that is 0.21 eV wider.", "In our tests on oxides of tetravalent or pentavalent Cr, so narrow a gap in r²SCAN with a U was typically a quarter of HSE06's. So it may be several times too narrow, though the only one that we could set against measurement was too wide."]}, "run_times": {"this_property": ["Our DFT code, r²SCAN+U single point with Bader charges (16 atoms, 280 k-points, spin-polarised): 63 s on 16 vCPUs (Intel Xeon)."]}}